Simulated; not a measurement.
{"formula": "Bi3In3S8", "space_group": "R-3m", "property": "Bader charges", "method": {"name": "r²SCAN+rVV10, with Bader's analysis of the density", "program": "our DFT code", "known_error": "In our tests on over 100 crystals, our DFT code's and VASP's mean charges of an element differed by 0.01 e in the median, and by about 0.3 e at most, in perchlorates, where our DFT code's match a calculation with all the electrons."}, "notes": ["Sites are numbered by element in the order of the structure's list, and are given only where an element's atoms differ by 0.05 e or more.", "A Bader charge is not an oxidation state: in a salt it's usually smaller, and in an alloy it also counts how the atoms share the space.", "Our own script averages the atoms' charges, and gives any maximum of the density on a bond between two like atoms of a non-metal or metalloid to those atoms.", "Electrons between the atoms, as in an electride, count as an atom's unless the density has a maximum there.", "The values leave out spin–orbit coupling."], "values": {"mean_charges_e": {"Bi": 1.36, "In": 1.18, "S": -0.95}, "charges_of_unlike_sites_e": {"In1": 1.26, "In2": 1.14}, "mean_basin_volumes_Å3": {"Bi": 22.2, "In": 21.1, "S": 30.0}}, "structure": {"cell": {"a": 8.145, "c": 19.346}, "sites": [["Bi", "9d", 0.5, 0, 0.5], ["In", "3a", 0, 0, 0], ["In", "6c", 0, 0, 0.3817], ["S", "6c", 0, 0, 0.2487], ["S", "18h", 0.1568, 0.8432, 0.0806]], "relaxed_in": "r²SCAN+rVV10", "starting_structure": "a calculated one from the Alexandria database"}, "ground_state": {"method": "r²SCAN+rVV10", "program": "our DFT code", "energy_above_hull_meV_per_atom": 125, "magnetic_order": "none"}, "notes_on_the_results": {"notes": ["The remaining notes are on the crystal's structure and ground state.", "Spin–orbit coupling takes the ground state's density of states at the Fermi level from 0.22 to 0.32 per eV per atom."]}, "run_times": {"this_property": ["Our DFT code, r²SCAN+rVV10 single point with Bader charges (14 atoms, 7×7×7 k-mesh): 13 s on 16 vCPUs (AMD EPYC)."]}}